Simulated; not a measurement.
{"formula": "Sr4PSe2", "space_group": "Cmcm", "property": "band gap", "method": {"name": "HSE06, without phonons or spin–orbit coupling", "program": "dft", "known_error": "We have no test on such magnets, and in our tests on 44 magnetic insulators of 3d metals HSE06 missed the measured gap by 0.7 eV on average."}, "notes": ["Whether the gap is direct is judged in the zone of the magnetic cell, which is twice as large as the crystal's primitive cell and folds its bands.", "The remaining notes are on the crystal's structure and ground state.", "r²SCAN+rVV10 can choose the wrong magnetic order, or give one to a crystal that really has none."], "values": {"band_gap_eV": 0.62, "gap_type": "indirect, but nearly direct", "least_direct_gap_eV": 0.64}, "structure": {"cell": {"a": 4.337, "b": 14.225, "c": 14.653}, "sites": [["Sr", "4a", 0, 0, 0], ["Sr", "4c", 0, 0.4593, 0.25], ["Sr", "8f", 0, 0.2772, 0.6308], ["P", "4c", 0, 0.114, 0.25], ["Se", "8f", 0, 0.3646, 0.059]], "relaxed_in": "r²SCAN+rVV10", "starting_structure": "a calculated one from the Alexandria database"}, "ground_state": {"method": "r²SCAN+rVV10", "program": "dft", "energy_above_hull_meV_per_atom": 94, "band_gap_eV": 0.41, "magnetic_order": "antiferromagnetic"}, "notes_on_the_results": {"notes": ["The remaining notes are on the crystal's structure and ground state.", "Each spin is spread over several atoms or lies between them. The spin density's absolute value adds up to 0.89 μB per formula unit, and the moments within atomic spheres, without their signs, to 0.17. The state that counts as parallel spins has a net moment of 0.99 μB per formula unit."]}, "run_times": {"this_property": ["HSE06 single point with band energies (28 atoms, 10 k-points, bands at 8 k-points, spin-polarised): 2.8 min on 32 vCPUs (Intel Xeon)."]}}